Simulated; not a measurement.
{"formula": "Ni2MnS6", "space_group": "C2/m", "property": "refractive index and optical absorption", "method": {"name": "r²SCAN+rVV10 by independent particles, moved to HSE06's gap, without excitons, local fields, phonons or spin–orbit coupling", "program": "dft", "known_error": "We have no test on magnets, and in our tests on 54 other crystals with direct gaps over 1.2 eV, it missed the refractive index measured below the gap by 3% on average."}, "notes": ["HSE06 can hold up moments and open a false gap in a compound that is really a metal, as many with one d electron or a mixed valence are.", "The onsets share the error of HSE06's gap. In our tests on 44 magnetic insulators of 3d metals, HSE06 missed the measured gap, mostly an edge of absorption, by 0.7 eV on average, and was usually too wide.", "The remaining notes are on the crystal's structure and ground state.", "r²SCAN+rVV10 can choose the wrong magnetic order, or give one to a crystal that really has none."], "caution": "Some of these results are doubtful; see the notes after them.", "structure": {"cell": {"a": 11.296, "b": 3.313, "c": 9.464, "beta": 116.48}, "sites": [["Ni", "4i", 0.333, 0, 0.6661], ["Mn", "2a", 0, 0, 0], ["S", "4i", 0.015, 0, 0.2531], ["S", "4i", 0.3164, 0, 0.4218], ["S", "4i", 0.3387, 0, 0.9098]], "relaxed_in": "r²SCAN+rVV10", "starting_structure": "a calculated one from the Alexandria database"}, "values": {"refractive_index_at_long_wavelengths": 4.16, "electronic_permittivity": 17.3, "refractive_index_at_589_nm": 4.0, "refractive_index_at_589_nm_by_polarisation": {"at 5° from b": 4.3, "at 54° from c": 4.08, "at 28° from a": 3.66}, "birefringence_at_long_wavelengths": 1.063, "birefringence_at_589_nm": 0.637, "abbe_number": null, "onset_of_direct_absorption_at_1_per_μm_eV": 0.87, "onset_above_band_gap_eV": 0.39, "onset_of_direct_absorption_at_10_per_μm_eV": 1.32, "direct_absorption_at_589_nm_per_μm": 58, "efficiency_of_an_ideal_solar_cell_0.5_μm_thick_by_direct_absorption_percent": 11.0}, "ground_state": {"method": "r²SCAN+rVV10", "program": "dft", "energy_above_hull_meV_per_atom": 96, "magnetic_order": "antiferromagnetic"}, "notes_on_the_results": {"notes": ["Every transition is moved up by 0.43 eV, which makes the least direct gap 0.58 eV, as in HSE06. The band gap in HSE06 is 0.48 eV, and without phonons nothing is absorbed between the two.", "The transition across r²SCAN+rVV10's least direct gap is forbidden or nearly so: its Kane energy 2|p|²/m is under 0.01 eV. The first transition at that point whose mean Kane energy is 1 eV or more lies 1.20 eV higher.", "The polarisations' onsets lie close together: their spread, from where one reaches 1 per μm to where all do, is 0.06 eV.", "Up to 8 eV, the mean ε₂, smoothed by 0.1 eV, has a peak of 24 at 1.9 eV.", "Light of 589 nm lies above the direct gap, so the index there is the real part of a complex one, which we haven't tested and which can change fast with the wavelength. The mean index doesn't rise from 656 nm to 486, where it is 4.69 and 3.33, so it has no Abbe number.", "Sunlight (AM1.5G) offers 66.8 mA/cm² above the band gap of 0.48 eV, of which a film 500 nm thick on a mirror, with no reflection at its front, absorbs 54.6 by direct transitions. With only the radiative loss of a perfect absorber with that gap, a film's efficiency would be 11.0%. That is as uncertain as the absorption near the edge.", "The shift exceeds the gap that it corrects, so the strength of the absorption near the edge is uncertain. Where that absorption is strong, the index is uncertain too, even at long wavelengths. In a magnet one shift for all transitions is crude, and those within an ion's own shell, which colour many such crystals, are missing. Its magnetic order, with its orbitals, has less symmetry than the given structure, and so adds to any difference between polarisations. Domains, or warmth, would average that part out. Local fields would lower the index and the absorption most for light polarised perpendicular to its layers. In our tests on four layered semiconductors, that index less the one within the layers was 0.2 to 0.6 too high, so a large birefringence may be half the real one, and a small one many times too small or of the wrong sign.", "The remaining notes are on the crystal's structure and ground state.", "In its magnetic order, a distortion shifts atoms by up to 0.01 Å, which is averaged out in the structure that is given.", "Calculated moments can open a gap as narrow as this crystal's in one that is really a metal, as r²SCAN's do in TaSe₂, though a real gap may also be wider."]}, "run_times": {"this_property": ["HSE06 single point with band energies, 4 runs (36 atoms, 12 k-points, spin-polarised): from 2.1 min to 2.5 min (both of those: bands at 14 k-points) on 32 vCPUs (AMD EPYC), summing to 9.2 min.", "PBEsol+U single point, 6 runs (36 atoms, 6 k-points, spin-polarised): 16 to 21 s each on 4 vCPUs (AMD EPYC), summing to 2.0 min.", "PBEsol+U search for the lowest filling of the orbitals (36 atoms, 6 k-points, spin-polarised, light settings): 1.9 min on 4 vCPUs (AMD EPYC).", "r²SCAN+rVV10 single point with independent-particle optics (36 atoms, 256 k-points, 360 bands, k·p interpolation between the k-points, spin-polarised): 6.6 min on 32 vCPUs (AMD EPYC).", "r²SCAN+rVV10 single point with independent-particle optics (36 atoms, 256 k-points, 1 k-point for the optics, 103 empty bands, spin-polarised): 7.6 min on 32 vCPUs (AMD EPYC).", "Together these used 13 vCPU-hours."]}}